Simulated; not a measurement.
{"material": "Ca", "space_group": "Im-3m (229)", "method": "Plane-wave PAW DFT in our DFT code, on a perfect, fully ordered crystal, which may really be disordered, or stable only at another pressure or temperature. The main method, r²SCAN, relaxed it at 0 K within its space group, and searched its primitive cell for a lower electronic or magnetic state. Its Fermi surface is in r²SCAN, PBEsol, LAK (the meta-GGA of Lebeda, Aschebrock and Kümmel) and HSE06, all from that structure and any moments, with no further search. Spin–orbit coupling is left out unless it's named. The interpolated bands were cut into sheets at a row of energies, for a thermal mean at 295 K, and Chambers's formula was summed over the electrons' semiclassical orbits on them, without magnetic breakdown. Except in any section on phonons, the scattering isn't calculated. Every state is assumed to have either the same mean free path λ or the same relaxation time, whose size then cancels from the weak-field Hall coefficient. In r²SCAN, PBEsol, LAK and HSE06 the sheets are the program's coarser ones, since the run with the usual ones failed. The Hall tensors for assumed scattering in r²SCAN, PBEsol, LAK and HSE06, at 295 K, and any bands' parts of them, come instead from further runs, in which our own code summed the weak-field limit of Chambers's formula over the sheets' triangles, with no orbits. Those sheets were cut at the usual accuracy, though in r²SCAN, PBEsol and LAK without the program's optional refinement.", "definitions": "The Hall tensor R is that of E = (R B) × J, and is negative for electrons. Its mean is a third of its trace. The Hall density is 1/|eR|, from that mean, and counts the carriers only for a single round pocket. ρλ is the resistivity times an equal path, and its mean is that of the mean conductivity. The Hall mobility is the size of the mean R over the mean resistivity, so in an anisotropic metal it mixes directions. It's left out where the anisotropy is extreme, or puts it above the mobility for every choice of axes. The ballistic conductance is per area of the named plane. x lies along a, y in the plane of a and b, and z at right angles to both.", "tests": "Our tests, as shares of a Hall tensor's largest component (or of 0.5e-10 m³/C, if that is more), for assumed scattering: in the main method, finer meshes and sheets moved about 4,000 metals' tensors at 0 K by a median 0.3%, about one in 100 by over 10%, and the worst by 56%. Our own sum over the triangles stands in for the orbits where the usual sheets failed, where ρλ differs over tenfold between directions, or where the tensors at 0 and 295 K lie very far apart. In PBEsol, VASP with BoltzTraP2 repeated 131 cells of up to 8 atoms within a median 2.5% for equal paths and 5% for equal times, though a tenth were over about 20% off, and the worst 73%. The finer settings moved the mean transverse magnetoresistance at 100 T nm by a median 0.3% of itself and up to 20%, where it's over 0.001%. HSE06's k-mesh is twice as coarse as the others', and neither it nor the phonons' meshes were tested.", "lab_check": "Our Hall coefficients missed their lab check, which was fixed beforehand for equal paths. In 16 nonmagnetic elements at room temperature, the main method's differed from the measured ones by a median 59%, and had the wrong sign in 5 of the 14 that aren't near zero. For equal times they differed by 41%, with one of those signs wrong and another value near zero, and with the phonons' own scattering by 24% (in 15), with none wrong. Most of the measurements were taken at second hand, and one doubtful one was left out.", "series": ["Elemental metals: Hall coefficients"], "doubts": ["Some of these results are doubtful; see the notes after them."], "with_the_phonons'_scattering": {"method": "The linearised Boltzmann equation was solved at 295 K, at each functional's own 0 K lattice and without spin–orbit coupling, with harmonic phonons and their couplings from density-functional perturbation theory. It leaves out thermal expansion, anharmonicity, defects and all other scattering. The mean free path is ρλ over the resistivity, averaged over three axes.", "no_result": {"r²SCAN": "Its harmonic phonons have imaginary modes, of up to 0.75i meV, beside which the scattering has no converged value.", "PBEsol": "Its harmonic phonons have imaginary modes, of up to 0.94i meV, beside which the scattering has no converged value.", "RPBE": "Its harmonic phonons have imaginary modes, of up to 0.83i meV, beside which the scattering has no converged value."}}, "Hall_coefficient_at_295_K_for_assumed_scattering_1e-10_m3_C": {"r²SCAN": {"equal_mean_free_paths": -1.27, "equal_relaxation_times": -0.659}, "PBEsol": {"equal_mean_free_paths": -0.933, "equal_relaxation_times": 1.93}, "LAK": {"equal_mean_free_paths": -1.28, "equal_relaxation_times": -1.34}, "HSE06": {"equal_mean_free_paths": -1.33, "equal_relaxation_times": -1.32}}, "its_mean_for_equal_paths": {"sign": "All 4 methods with a value have it negative, though they share that assumption.", "range_across_methods_1e-10_m3_C": 0.397, "as_percent_of_their_mean_size": 33.0, "equal_times_give_the_opposite_sign_in": ["PBEsol"]}, "from_that_mean": {"r²SCAN": {"sign": "as of electrons", "Hall_density_1e22_per_cm3": 4.93, "Hall_density_per_atom": 2.13, "Hall_mobility_for_each_nm_of_path_cm2_V_s": 1.15}, "LAK": {"sign": "as of electrons", "Hall_density_1e22_per_cm3": 4.89, "Hall_density_per_atom": 2.12, "Hall_mobility_for_each_nm_of_path_cm2_V_s": 1.19}, "HSE06": {"sign": "as of electrons", "Hall_density_1e22_per_cm3": 4.7, "Hall_density_per_atom": 2.03, "Hall_mobility_for_each_nm_of_path_cm2_V_s": 1.28}}, "by_band_in_r²SCAN_for_equal_paths": {"about": "The bands near the Fermi level, upwards in energy, but for those with next to no part. Two that a screw axis sticks together on a face of the zone count as one.", "bands": [{"percent_of_the_conductivity": 43.7, "part_of_the_mean_Hall_coefficient_1e-10_m3_C": 1.93}, {"percent_of_the_conductivity": 56.3, "part_of_the_mean_Hall_coefficient_1e-10_m3_C": -3.2}]}, "magnetoresistance": {"about": "The rise of the resistivity in a field, in % and to no finer than 0.001, for equal paths. It depends only on the field times the path. A mean is over fields and currents along x, y and z. These values have no lab check.", "transverse_mean": {"r²SCAN": {"100 T nm": 2.8, "1000 T nm": 51.0}, "PBEsol": {"100 T nm": 2.8, "1000 T nm": 60.0}, "LAK": {"100 T nm": 2.8, "1000 T nm": 49.0}, "HSE06": {"100 T nm": 2.8, "1000 T nm": 47.0}}, "longitudinal_mean": {"r²SCAN": {"100 T nm": 2.3, "1000 T nm": 42.0}, "PBEsol": {"100 T nm": 2.5, "1000 T nm": 54.0}, "LAK": {"100 T nm": 2.4, "1000 T nm": 41.0}, "HSE06": {"100 T nm": 2.3, "1000 T nm": 37.0}}}, "Fermi_surface": {"r²SCAN": {"rho_lambda_1e-16_ohm_m2": 11.0, "mean_speed_1e5_m_s": 5.24, "ballistic_conductance_1e15_S_m2": {"(001)": 0.7, "(110)": 0.683, "(111)": 0.658}}, "PBEsol": {"rho_lambda_1e-16_ohm_m2": 12.9, "mean_speed_1e5_m_s": 3.89, "ballistic_conductance_1e15_S_m2": {"(001)": 0.596, "(110)": 0.577, "(111)": 0.547}}, "LAK": {"rho_lambda_1e-16_ohm_m2": 10.7, "mean_speed_1e5_m_s": 5.88, "ballistic_conductance_1e15_S_m2": {"(001)": 0.714, "(110)": 0.698, "(111)": 0.675}}, "HSE06": {"rho_lambda_1e-16_ohm_m2": 10.4, "mean_speed_1e5_m_s": 7.16, "ballistic_conductance_1e15_S_m2": {"(001)": 0.73, "(110)": 0.721, "(111)": 0.704}}}, "at_0_K": {"Hall_coefficient_1e-10_m3_C": {"r²SCAN": {"equal_mean_free_paths": -1.29, "equal_relaxation_times": -0.711}}, "largest_change_of_a_component_with_finer_meshes_and_sheets_in_r²SCAN": {"equal_mean_free_paths": {"1e-10_m3_C": 0.002, "percent_of_the_largest_component": 0.2}, "equal_relaxation_times": {"1e-10_m3_C": 0.002, "percent_of_the_largest_component": 0.3}}}, "copper_calculated_likewise": {"Hall_coefficient_at_295_K_1e-10_m3_C": {"with_the_phonons'_scattering": {"r²SCAN": -0.399, "PBEsol": -0.389, "RPBE": -0.477}, "equal_mean_free_paths": {"r²SCAN": -0.357, "PBEsol": -0.358, "LAK": -0.35, "HSE06": -0.375}, "equal_relaxation_times": {"r²SCAN": -0.452, "PBEsol": -0.453, "LAK": -0.444, "HSE06": -0.472}}, "transverse_magnetoresistance_at_100_T_nm_percent": {"r²SCAN": 0.027, "PBEsol": 0.027, "LAK": 0.027, "HSE06": 0.028}}, "structure_in_r²SCAN": {"conventional_cell": {"lengths_A": [4.4239, 4.4239, 4.4239], "angles_deg": [90.0, 90.0, 90.0]}, "primitive_vectors_A": [[-2.212, 2.212, 2.212], [2.212, -2.212, 2.212], [2.212, 2.212, -2.212]], "fractional_sites": [["Ca", 0.0, 0.0, 0.0]]}, "notes_on_the_results": {"doubts": ["In r²SCAN the search found a spin-polarised state 12 meV an atom lower, with next to no net moment on any atom. It wasn't taken, so the values are those of the state without spin. r²SCAN tends to overstate metals' magnetism, so the real crystal may have no such state.", "Its lattice has imaginary harmonic phonons at 295 K in r²SCAN, PBEsol and RPBE, of up to 0.94i meV. Whether the real crystal keeps this structure wasn't calculated.", "In r²SCAN its bands' parts of the mean Hall coefficient for equal paths nearly cancel, so unequal scattering could change even its sign."]}, "run_times": ["r²SCAN relaxation of the crystal, with a search for lower electronic states, in our DFT code (1 atoms): 53 s on 32 vCPUs (AMD EPYC).", "r²SCAN Fermi sheets at 295 K, with their orbits in a magnetic field, in our DFT code, in which at least one calculation stopped for want of memory: 16 s on 16 vCPUs (AMD EPYC).", "r²SCAN Fermi sheets at 295 K, with their orbits in a magnetic field, in our DFT code (1 atoms): 132 s on 16 vCPUs (Intel Xeon).", "r²SCAN Fermi sheets at 0 K, with their orbits in a magnetic field, in our DFT code, 2 runs (1 atoms): 56 to 57 s each on 16 vCPUs (AMD EPYC, AMD EPYC 9755).", "PBEsol Fermi sheets at 295 K, with their orbits in a magnetic field, in our DFT code, in which at least one calculation stopped for want of memory: 15 s on 16 vCPUs (AMD EPYC 9755).", "PBEsol Fermi sheets at 295 K, with their orbits in a magnetic field, in our DFT code (1 atoms): 94 s on 16 vCPUs (Intel Xeon).", "LAK Fermi sheets at 295 K, with their orbits in a magnetic field, in our DFT code, in which at least one calculation stopped for want of memory: 11 s on 16 vCPUs (AMD EPYC).", "LAK Fermi sheets at 295 K, with their orbits in a magnetic field, in our DFT code (1 atoms): 71 s on 16 vCPUs (Intel Xeon).", "HSE06 Fermi sheets at 295 K, with their orbits in a magnetic field, in our DFT code, in which at least one calculation stopped for want of memory: 35 s on 16 vCPUs (AMD EPYC 9755).", "HSE06 Fermi sheets at 295 K, with their orbits in a magnetic field, in our DFT code (1 atoms): 112 s on 16 vCPUs (Intel Xeon).", "r²SCAN phonons and their Hall coefficient, in our DFT code (1 atoms): 304 s on 32 vCPUs (AMD EPYC 9755).", "PBEsol relaxation of the crystal, with a search for lower electronic states, in our DFT code (1 atoms): 9 s on 32 vCPUs (AMD EPYC).", "PBEsol phonons and their Hall coefficient, in our DFT code (1 atoms): 540 s on 32 vCPUs (AMD EPYC 9755).", "RPBE relaxation of the crystal, with a search for lower electronic states, in our DFT code (1 atoms): 8 s on 32 vCPUs (AMD EPYC).", "RPBE phonons and their Hall coefficient, in our DFT code (1 atoms): 326 s on 32 vCPUs (Intel Xeon).", "r²SCAN Fermi sheets at 295 K, for the sum over their triangles, in our DFT code (1 atoms): 56 s on 16 vCPUs (Intel Xeon).", "PBEsol Fermi sheets at 295 K, for the sum over their triangles, in our DFT code (1 atoms): 150 s on 16 vCPUs (Intel Xeon).", "LAK Fermi sheets at 295 K, for the sum over their triangles, in our DFT code (1 atoms): 23 s on 16 vCPUs (AMD EPYC).", "HSE06 Fermi sheets at 295 K, for the sum over their triangles, in our DFT code (1 atoms): 530 s on 16 vCPUs (Intel Xeon)."]}